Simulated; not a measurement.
{"formula": "CuNiTeO6", "space_group": "P4_2nm", "property": "band gap and magnetic moments under pressure", "method": {"name": "r²SCAN+U (U = 2.4 eV on Ni), from cells of slightly less and more volume with the shape and atoms relaxed, at 0 K", "program": "dft", "known_error": "In our tests of r²SCAN on nine mostly stiff crystals without moments, the gap's dE/d ln V was on average 1.0 eV from the measured one and its dE/dP 7 meV per GPa, though a soft crystal's error per GPa can be many times that, and those tests say nothing of a magnet's slopes."}, "notes": ["The slopes leave out spin–orbit coupling, which can change them.", "The remaining notes are on the crystal's structure and ground state.", "r²SCAN binds monovalent Cu in oxides too weakly against divalent Cu and the metal, by about 0.1 eV for each Cu atom in our test against measurement. So it makes Cu₂O unstable against CuO and Cu, though the real one is stable.", "r²SCAN+U can choose the wrong magnetic order, or give one to a crystal that really has none."], "caution": "Some of these results are doubtful; see the notes after them.", "structure": {"cell": {"a": 4.536, "c": 8.908}, "sites": [["Cu", "2a", 0, 0, 0], ["Ni", "2a", 0, 0, 0.3337], ["Te", "2a", 0, 0, 0.6693], ["O", "4c", 0.1929, 0.1929, 0.8329], ["O", "4c", 0.1912, 0.1912, 0.5002], ["O", "4c", 0.1953, 0.1953, 0.1695]], "relaxed_in": "r²SCAN+U (U = 2.4 eV on Ni)", "starting_structure": "a calculated one from the Alexandria database"}, "values": {"gap_slope_with_pressure_meV_per_GPa": 3.3, "gap_slope_with_log_volume_eV": -0.61, "least_direct_gap_slope_with_log_volume_eV": null, "log_moment_slope_with_log_volume": 0.86, "hydrostatic_bulk_modulus_GPa": 186}, "ground_state": {"method": "r²SCAN+U", "program": "dft", "energy_above_hull_meV_per_atom": 66, "band_gap_eV": 0.22, "band_gap_with_spin_orbit_eV": 0.22, "magnetic_order": "antiferromagnetic"}, "notes_on_the_results": {"notes": ["With 1% less and more volume (steps of 0.01 in ln V), and the shape and atoms relaxed, in the same magnetic order, the pressure changes by +1.91 and −1.81 GPa, which is a bulk modulus of 186 GPa. Each 1% of volume changes a by 0.39% and c by 0.21%.", "The r²SCAN+U gap changes by +6 meV when squeezed and by −7 meV when stretched, so dE/d ln V is −0.61 eV and dE/dP is 3.3 meV per GPa.", "The least direct gap changes by +2 meV when squeezed and by −30 meV when stretched. Those make no single slope. The squeezed side alone gives a dE/d ln V of −0.18 eV and the stretched side −3.01, and neither counts as a result.", "The integral of the spin density's size, which is 0.32 μB per atom, changes by −0.86% when squeezed and by +0.86% when stretched, so d ln m/d ln V is 0.86.", "A slope of under 1 eV in the volume is within the method's error, so even its sign is unsure.", "The remaining notes are on the crystal's structure and ground state.", "The ground state's band edges weren't searched for again with spin–orbit coupling, so its gap with that may be too wide.", "The crystal has moments on Cu, which has no U, and in our tests on such compounds so narrow a gap in r²SCAN+U was typically a seventh of HSE06's."]}, "run_times": {"this_property": ["r²SCAN+U relaxation in a fixed cell, 5 runs (36 atoms, 147 k-points, spin-polarised): from 31 s (1 step) to 62 s (4 steps) on 16 vCPUs (AMD EPYC), summing to 3.9 min.", "r²SCAN+U single point with band energies, 3 runs (36 atoms, 147 k-points, bands at 40 k-points, spin-polarised): 47 to 53 s each on 16 vCPUs (AMD EPYC), summing to 2.5 min.", "Together these used 1.7 vCPU-hours."]}}